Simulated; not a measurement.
{"formula": "PbICl", "space_group": "Pnma", "property": "electric field gradients and quadrupole couplings", "method": {"name": "r²SCAN+rVV10", "program": "dft", "known_error": "In our tests on 74 crystals, 83 quadrupole couplings of various elements lay typically 10% from the measured ones, and within 25% four times in five, though small ones can be far off."}, "notes": ["The gradients are for atoms at rest. Vzz is the tensor's principal value of largest size. A coupling is the size of eQVzz/h, for the isotope's tabulated quadrupole moment Q (Stone, IAEA, INDC(NDS)-0833, 2021).", "Spin–orbit coupling is left out, which can move the gradients at and beside Pb and I. In our tests it moved some heavy elements' by next to nothing, and Bi's in Bi₂Se₃ by over half.", "We haven't compared a gradient at Pb with measurement, so the known error doesn't cover it.", "The remaining notes are on the crystal's structure and ground state.", "Without spin–orbit coupling, the gap in r²SCAN+rVV10 of a halide of Tl or Pb is typically about 10% too narrow.", "With spin–orbit coupling a gap in r²SCAN+rVV10 is usually too narrow, so it needn't be nearer the real one than the gap without."], "caution": "The crystal's structure or ground state is in some doubt; see the notes after the results.", "values": {"sites": {"Pb": {"Vzz_1e21_V_per_m2": 5.85, "asymmetry": 0.05}, "I": {"Vzz_1e21_V_per_m2": -11.4, "asymmetry": 0.05, "isotope": "127I", "quadrupole_coupling_size_MHz": 190, "highest_NQR_line_MHz": 57.0}, "Cl": {"Vzz_1e21_V_per_m2": -2.99, "asymmetry": 0.75, "Vzz_axis": "at 57° to its shortest bond (to Pb)", "isotope": "35Cl", "quadrupole_coupling_size_MHz": 5.91, "highest_NQR_line_MHz": 3.22}}}, "structure": {"cell": {"a": 8.177, "b": 4.59, "c": 9.634}, "sites": [["Pb", "4c", 0.2069, 0.25, 0.1237], ["I", "4c", 0.4689, 0.25, 0.8304], ["Cl", "4c", 0.3598, 0.25, 0.4405]], "relaxed_in": "r²SCAN+rVV10", "starting_structure": "a calculated one from the Materials Project"}, "ground_state": {"method": "r²SCAN+rVV10", "program": "dft", "energy_above_hull_meV_per_atom": 0, "magnetic_order": "none"}, "notes_on_the_results": {"notes": ["By Löwdin's projections, Cl's p orbital along the axis of Vzz holds 1.86 electrons, and the two across it 1.80 each on average. These counts move charge from anions to cations, so they compare only between sites with like neighbours, and to about 0.03 electron. In our tests an imbalance of under 0.2 electron followed the gradient poorly.", "The remaining notes are on the crystal's structure and ground state.", "Learned potentials relaxed some other structures of this formula and put them higher, and DFT didn't calculate them, so one may still be lower."]}, "run_times": {"this_property": ["r²SCAN+rVV10 single point with electric field gradients (12 atoms, 108 k-points): 21 s on 4 vCPUs (AMD EPYC).", "r²SCAN+rVV10 single point (12 atoms, 108 k-points): 33 s on 4 vCPUs (AMD EPYC).", "Together these used 3.6 vCPU-minutes."]}}